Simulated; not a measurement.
{"film": "amorphous In–Zn oxide (In:Zn = 1:1)", "defect": "an oxygen vacancy", "method": "Plane-wave PAW DFT in VASP 6.6.1, with the potentials In_d, Ga_d_GW, Zn, O and H, at 450 eV, in a periodic amorphous cell of about 72 metal atoms, made self-consistent at the one k-point (¼, ¼, ¼). Each run begins with a rough one in PBEsol, which in a charged cell gives a BRMIX warning, as it starts from neutral atoms. Every run is a single point at a structure that r²SCAN relaxed in our DFT code, in a cell that a learned potential had quenched. A defect's structure is a minimum from a search about one site. It needn't be the lowest there, nor its charge the stable one. The cell has one defect for about 100 O, and a uniform background cancels any charge. Its O are matched to the perfect film's by the least movement, which also names any vacant site, and a distance from the defect is from the nearest of that site and its H. r²SCAN and LAK are meta-GGAs, and HSE06 is a screened hybrid. A shift is a core electron's binding energy, as XPS sees it, less its element's mean in the perfect cell. An initial-state shift has no hole, and is that of the depth of r²SCAN's 1s level, for the metals too. A shift with the hole comes from the cost in total energy of taking an electron from one atom's O 1s, In 3d, Ga 2p or Zn 2p shell and out of the cell, while the valence electrons relax, without spin, and the atoms and the other core electrons are held. That cost less the 1s level's depth is set against its mean over eight O, or two atoms of that metal, drawn at random from the perfect cell, and the difference is added to the initial-state shift. A defect's cell is aligned with the perfect one on the levels of the half of the atoms that lie furthest from the defect. The atoms described are any hydroxyl's O, the nearest metal to any H on metal and, where electrons are trapped, the nearby metal or pair of metals whose spheres gain most s electrons in r²SCAN. Beside an H, those must also match the metals that hold the electrons in our DFT code. If that leaves no O or no metal, the most changed one is added, which is that within 4 Å whose 1s level the defect moves most, up or down. In, Ga and Zn count as bonded to O within 2.65, 2.35 and 2.5 Å, and to H within 2.45, 2.2 and 2.25, and H to O within 1.3.", "film's_making": "The film is modelled by 7 cubic, periodic and stoichiometric cells of 162 atoms, with no surface and no hydrogen of their own. A learned potential cooled each from a melt, at 10 K/ps from 1,900 to 700 K, at no pressure. 5 more of this film's cells were dropped for beginning to crystallise. r²SCAN relaxed the cells to zero pressure, though a cube keeps a shear stress of about 1 GPa, and aged them: it put a vacancy (neutral, and +2) or a proton at each O, or a hydride beside each metal atom, relaxed, undid that and relaxed again, and kept any form that was over 0.04 eV lower with no O–O or metal–metal bond. A wider search can still find lower ones. A sputtered or ALD film isn't made so, and its structure may differ.", "known_errors": "An initial-state shift can have the wrong sign beside a defect: in our first 450 or so defects, r²SCAN's hole added 0.4 to 1.0 eV at a hydroxyl, and took 0.3 to 1.0 eV from a metal with trapped electrons, 0.2 ± 0.1 from a hydride's metal and 0.1 ± 0.2 from an O beside a vacancy. Beside a charged defect that was alone, with no free carriers, the shifts would be roughly 0.2 eV higher for each positive charge and lower for each negative one, which can be 100% of them, and that isn't added. The few drawn atoms leave the zero of the shifts with a hole unsure by about 0.04 eV, or 8% of a shift of 0.5 eV. In five defects' cells, a cutoff of 600 eV or four k-points moved r²SCAN's shifts by at most 0.01 eV, or 2% of their mean size. Between gases, such shifts were within about 5% of those of PySCF with all electrons, though each metal had only two or three gases. No larger cell was tried, and no second code has repeated a film.", "lab_check": "Against hydroxyls' measured O 1s shifts in eight crystalline hydroxides and oxyhydroxides, r²SCAN's were 14% (0.16 eV) off on average, mostly too small, which passes our bar of 25%. LAK's and HSE06's were 12% off. In amorphous InGaZnO₄, ZnGa₂O₄ and ZnAl₂O₄, seven separations of O 1s from a metal's line, less the same in that metal's own oxide, were 92% (0.23 eV) off in r²SCAN, which misses that bar, though the sources themselves scatter by 0.1 to 0.3 eV. The shifts of metal–metal bonds in GaSe and InSe had the right sign and were 33% too small, but are too few for a test. No shift at a vacancy or a hydride was checked.", "series": "XPS shifts: oxygen vacancies in amorphous In–Zn oxide (In:Zn = 1:1)", "cell": {"name": "cell 7, site 147", "atoms_with_no_defect": "In36 Zn36 O90", "side_Å": 12.81, "film's_density_g/cm³": 6.32}, "charge": "+2", "metals_about_the_vacant_site_in_the_perfect_film": "InZn2", "atoms_within_4_Å_of_the_defect_or_described_below,_by_their_numbers_in_this_cell,_xyz_in_Å": "the vacant site: 0.00 0.00 0.00; O 103: 1.22 -1.05 0.75; Zn 37: 0.69 -1.70 -0.87; In 2: 1.69 0.99 0.72; O 73: -0.82 1.79 -1.11; Zn 52: -2.17 0.98 -0.14; O 102: 0.53 1.47 2.44; O 141: -0.72 -2.74 -1.60; O 106: 1.87 2.79 -0.32; O 81: 1.50 -1.54 -2.61; Zn 56: -1.47 1.34 2.74; Zn 54: -0.34 -1.89 2.80; O 110: -3.12 0.09 -1.56; O 116: 3.41 0.44 -0.81; Zn 65: -2.51 -1.72 -1.81; Zn 50: -0.06 3.50 -0.53; O 132: -1.69 -0.52 3.08; Zn 60: -1.84 1.34 -2.76; O 129: -3.05 1.47 1.41; Zn 38: 0.71 -0.14 -3.67; In 0: 2.91 -1.62 2.09; Zn 71: 2.84 2.00 -1.91; O 87: 3.33 0.70 2.06; O 79: 1.52 1.63 -3.30", "about_this_form": ["The film doesn't go back once this defect is undone, so its changes include a lasting rearrangement."], "atoms": [{"line": "O 1s of atom 129", "is": "the most changed O within 4 Å", "neighbours_(and_how_many_O_each_metal_has)": "Zn at 1.85 Å (3 O), Zn at 2.01 Å (4 O), Zn at 2.07 Å (4 O), In at 2.09 Å (5 O)", "from_the_defect_Å": 3.67, "in_the_perfect_film": "Zn at 1.95 Å (4 O), Zn at 2.00 Å (4 O), Zn at 2.02 Å (4 O), In at 2.13 Å (5 O)", "moved_from_there_Å": 0.2, "initial-state_shift_in_r²SCAN_eV": 0.59, "of_which_the_change_from_the_perfect_film_eV": 0.51, "shift_with_the_hole_eV": {"r²SCAN": 0.66, "LAK": 0.64, "HSE06": 0.66}}, {"line": "Zn 2p of atom 37", "is": "the most changed metal within 4 Å", "neighbours": "O at 1.82, 1.90 and 1.93 Å; nearest metal In at 3.02 Å", "from_the_defect_Å": 2.03, "in_the_perfect_film": "O at 1.86, 1.93, 2.00 and 2.02 Å; nearest metal Zn at 2.75 Å", "moved_from_there_Å": 0.24, "initial-state_shift_in_r²SCAN_eV": 1.1, "of_which_the_change_from_the_perfect_film_eV": 0.99, "shift_with_the_hole_eV": {"r²SCAN": 0.9, "LAK": 0.88, "HSE06": 0.97}}], "other_atoms_within_4_Å": {"columns": "the atom (and its neighbours), its distance from the defect in Å, its initial-state shift in r²SCAN, and the change in that from the perfect film, in eV", "rows": ["O 103 (In2Zn, was In2Zn2) 1.78 0.45 0.25", "In 2 (5 O) 2.09 0.22 0.24", "O 73 (Zn3, was InZn3) 2.26 -0.04 0.15", "Zn 52 (3 O, was 4 O) 2.39 0.75 0.81", "O 102 (InZn3) 2.90 0.25 0.34", "O 141 (In2Zn2) 3.25 0.55 0.16", "O 106 (In2Zn2) 3.37 0.35 0.22", "O 81 (InZn3) 3.38 0.49 0.39", "Zn 56 (4 O) 3.39 0.04 0.23", "Zn 54 (4 O) 3.40 -0.37 -0.03", "O 110 (Zn4) 3.49 0.23 0.18", "O 116 (In2Zn2) 3.53 0.29 0.24", "Zn 65 (4 O) 3.54 -0.02 0.01", "Zn 50 (4 O) 3.54 -0.01 -0.04", "O 132 (InZn2) 3.56 -0.38 0.02", "Zn 60 (4 O) 3.58 0.08 -0.02", "Zn 38 (4 O) 3.74 0.20 0.13", "In 0 (6 O) 3.93 -0.27 0.15", "Zn 71 (4 O) 3.97 -0.02 0.22", "O 87 (In3Zn) 3.98 0.01 0.09", "O 79 (InZn2) 3.98 -0.11 0.04"]}, "initial-state_shifts_in_r²SCAN_of_the_cell's_89_O": {"mean_change_from_the_perfect_film_of_the_12_within_4_Å_eV": 0.22, "greatest_eV": {"here": 0.63, "at_the_same_sites_in_the_perfect_film": 0.75}, "number_over_+0.8_eV": {"here": 0, "at_the_same_sites_in_the_perfect_film": 0}}, "rough_addition_to_the_shifts_beside_the_defect_if_it_were_alone,_with_no_background_or_free_carriers,_as_a_point_charge_in_the_film's_calculated_static_permittivity_eV": 0.36, "mean_seconds_for_one_hole_on_16_vCPUs,_with_the_last_two_starting_from_r²SCAN's_orbitals": {"the start in PBEsol": 279, "r²SCAN": 701, "LAK": 538, "HSE06": 2394}, "run_times": ["r²SCAN ground state, with core levels and field gradients, in VASP, 2 runs (161 to 162 atoms): 623 to 746 s each on 16 vCPUs (AMD EPYC).", "single points with a core hole in r²SCAN, then LAK, then HSE06, in VASP, 2 runs (161 atoms): 3,911 to 3,917 s each on 16 vCPUs (AMD EPYC).", "LAK ground state, with core levels and field gradients, in VASP (161 atoms): 893 s on 16 vCPUs (AMD EPYC).", "HSE06 ground state, with core levels and field gradients, in VASP (161 atoms): 2,412 s on 16 vCPUs (AMD EPYC)."]}